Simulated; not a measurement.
{"formula": "ThV2Si2C", "space_group": "P4/mmm", "property": "optical response and colour of a metal", "method": {"name": "r²SCAN", "program": "dft", "known_error": "In our tests on 21 metals, its reflectance near 633 nm missed the measured one by 4 percentage points in the median, but by 19 to 28 in copper, TiN and AuAl₂, and in an earlier test by 38 in VN."}, "notes": ["The spectrum is that of independent particles, without local fields or spin–orbit coupling. The free electrons' damping isn't calculated, but taken as 0.1 eV. The transitions between bands are smeared by 0.1 eV, and their lifetimes, which would smooth peaks and dips, are left out.", "A reflectance is a flat surface's at normal incidence, and the colour is that of its mirror reflection in daylight. They and ε are means over polarisations. The film is free-standing and has that mean ε, and the sunlight is AM1.5G. The sphere is far smaller than the wavelength, and a value for a range is a mean over photon energy. The dip is the lowest clear local minimum from 390 to 750 nm, and its place is only rough.", "These are the figures of the magnetic order that is given, and can change much with that order. The plasma energy and colour can be far off if the moments are false.", "The lowest plasmon is taken as the first energy at which ε₁ rises through zero with an ε₂ under 2, or under 5 if that zero is sharp. The strongest peak of energy loss can lie far higher. Over 8 eV ε₁ often grazes zero, so the plasmon can be many eV wide, and another zero could have counted. Its energy hasn't been tested against measurement.", "The remaining notes are on the crystal's structure and ground state.", "r²SCAN can give a metal moments that are too large, or that the real one lacks, and can choose the wrong order."], "caution": "The crystal's structure or ground state is in some doubt; see the notes after the results.", "values": {"unscreened_plasma_energy_of_free_electrons_eV": 2.79, "least_unscreened_plasma_energy_over_polarisations_eV": 1.97, "polarisation_of_plasmon_and_onset": "across c", "lowest_plasmon_eV": 16.92, "interband_onset_eV": null, "reflectance_percent": {"450 nm": 46, "550 nm": 44, "633 nm": 45, "650 nm": 46}, "permittivity_at_633_nm": {"ε1": 4.1, "ε2": 15}, "dip_in_reflectance": {"wavelength_nm": 550, "reflectance_percent": 44}, "interband_ε2": {"0.5 eV": 67, "0.75 eV": 38, "1 eV": 35, "1.25 eV": 29, "1.5 eV": 24, "2 eV": 15, "3 eV": 17, "5 eV": 10}, "colour_CIELAB": {"L*": 72, "a*": 1, "b*": -2, "C*": 2}, "sunlight_absorbed_by_an_opaque_piece_percent": 47, "daylight_through_a_10_nm_film_percent": 29, "width_of_hyperbolic_range_eV": 0.0, "absorption_of_a_small_sphere_in_water_um2_per_um3": {"400 to 700 nm": 12, "700 to 1350 nm": 5.7}, "mean_interband_ε2_from_800_to_2500_nm": 35}, "structure": {"cell": {"a": 4.088, "c": 5.436}, "sites": [["Th", "1a", 0, 0, 0], ["V", "2e", 0, 0.5, 0.5], ["Si", "2h", 0.5, 0.5, 0.2213], ["C", "1b", 0, 0, 0.5]], "relaxed_in": "r²SCAN", "starting_structure": "a calculated one from the Alexandria database"}, "ground_state": {"method": "r²SCAN", "program": "dft", "energy_above_hull_meV_per_atom": 0, "magnetic_order": "antiferromagnetic", "kind_of_order_is_decided_in_this_method": false}, "notes_on_the_results": {"notes": ["The free electrons' plasma energy is 2.79 eV (3.1 across c and 2.0 along c). The plasmon is given for light polarised across c, where the crystal conducts best. That polarisation's ε₁ first rises through zero at 1.72 eV, but with an ε₂ of 18 that is too damped to count as a plasmon. The lowest zero that is sharp, or has little loss, is the plasmon at 16.92 eV.", "Up to 8 eV, the mean ε₂ of the transitions between bands has a local peak of 9.7 at 7.4 eV. For light polarised across c, the ε₂ of the transitions between bands is already over 1 at 0.3 eV, the lowest energy that is looked at, so no onset is given. A clear window, in which it stays under 1 just above the plasmon, is looked for only where the plasmon lies under 5 eV.", "The absorption of a small sphere of it in water has no strong, clear peak between 0.5 and 5 eV, but rises to 48 μm² per μm³ by 5 eV. The sphere's plasmon needs ε₁ near −3.5 and a small ε₂.", "From 4.89 eV to 5.67 eV, ε₁ is negative for one polarisation and positive for another, and that is the widest of several such stretches. But to count as hyperbolic it has to be larger in size than ε₂ in both, and no such range is 0.05 eV wide. Within that stretch it comes nearest at 5.48 eV, where ε is 2.0 + 11i across c and −2.1 + 8.0i along c.", "The remaining notes are on the crystal's structure and ground state.", "The magnetic order is undecided, since the lowest states are too close to rank with confidence."]}, "run_times": {"this_property": ["r²SCAN single point with independent-particle optics (12 atoms, 576 k-points, 152 bands, k·p interpolation between the k-points, spin-polarised): 1.7 min on 16 vCPUs (Intel Xeon)."]}}